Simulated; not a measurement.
{"formula": "PdPtZn6", "space_group": "P4/mmm", "property": "electric field gradients and quadrupole couplings", "method": {"name": "r²SCAN", "program": "our DFT code", "known_error": "These runs use's own PAW data, which differ from the ground state's."}, "notes": ["The gradients are for atoms at rest. Vzz is the tensor's principal value of largest size. A coupling is the size of eQVzz/h, for the isotope's tabulated quadrupole moment Q (Stone, IAEA, INDC(NDS)-0833, 2021). A site's number counts its element's sites in the structure's order.", "Spin–orbit coupling is left out, which can move the gradients at and beside Pt. In our tests it moved some heavy elements' by next to nothing, and Bi's in Bi₂Se₃ by over half.", "We haven't compared a gradient at Pt with measurement, so the known error doesn't cover it."], "caution": "Some of these results are doubtful; see the notes after them.", "values": {"sites": {"Pd": {"Vzz_1e21_V_per_m2": 0.72, "asymmetry": 0.0, "isotope": "105Pd", "quadrupole_coupling_size_MHz": 11.5, "highest_NQR_line_MHz": 3.46}, "Pt": {"Vzz_1e21_V_per_m2": -1.77, "asymmetry": 0.0, "Vzz_axis": "along c"}, "Zn1": {"Vzz_1e21_V_per_m2": 1.51, "asymmetry": 0.0, "isotope": "67Zn", "quadrupole_coupling_size_MHz": 4.46, "highest_NQR_line_MHz": 1.34}, "Zn2": {"Vzz_1e21_V_per_m2": 3.5, "asymmetry": 0.0, "isotope": "67Zn", "quadrupole_coupling_size_MHz": 10.3, "highest_NQR_line_MHz": 3.09}, "Zn3": {"Vzz_1e21_V_per_m2": 2.55, "asymmetry": 0.07, "isotope": "67Zn", "quadrupole_coupling_size_MHz": 7.53, "highest_NQR_line_MHz": 2.26}}}, "structure": {"cell": {"a": 3.834, "c": 7.579}, "sites": [["Pd", "1a", 0, 0, 0], ["Pt", "1b", 0, 0, 0.5], ["Zn", "1c", 0.5, 0.5, 0], ["Zn", "1d", 0.5, 0.5, 0.5], ["Zn", "4i", 0, 0.5, 0.2501]], "relaxed_in": "r²SCAN", "starting_structure": "a calculated one from the Alexandria database"}, "ground_state": {"method": "r²SCAN", "program": "our DFT code", "energy_above_hull_meV_per_atom": 32, "magnetic_order": "none"}, "notes_on_the_results": {"notes": ["At Pt, a coarser mesh of k-points changes the gradient by 14%.", "By Löwdin's projections in our DFT code, Pt's d orbitals hold 9.38 electrons, and dxy + dx²−y² − (dxz + dyz)/2 − dz² is 0.00, with z along the axis of Vzz. These counts move charge from anions to cations, so they compare only between sites with like neighbours, and to about 0.03 electron. A positive imbalance makes Vzz more positive, but uneven p orbitals, which aren't counted, often outweigh it.", "The gradient at Pd and Pt is what is left of large parts that cancel. In our repeats of gradients over 0.3 × 10²¹ V/m² that passed our other checks, our DFT code's and VASP's sizes differed by over a quarter at 3 of 36 sites of Pd.", "At Pd, Zn1, Zn2 and Zn3, a coarser mesh of k-points may change the gradient by up to a quarter, or by 0.04 × 10²¹ V/m² where it is small."]}, "run_times": {"this_property": ["Our DFT code, r²SCAN single point with electric field gradients (8 atoms, 3,584 k-points): 38 s on 4 vCPUs (Intel Xeon).", "Our DFT code, r²SCAN single point with electric field gradients on a coarser k-mesh as a check (8 atoms, 1,690 k-points): 37 s on 4 vCPUs (Intel Xeon).", "Our DFT code, r²SCAN single point (8 atoms, 810 k-points): 19 s on 4 vCPUs (AMD EPYC).", "Together these used 6.3 vCPU-minutes."]}}